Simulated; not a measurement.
{"formula": "Rb3Bi5Cu2S10", "space_group": "Pnnm", "property": "orbital make-up of the electronic states", "method": {"name": "r²SCAN+rVV10, with Löwdin's projections of the states", "program": "our DFT code", "known_error": "In our tests on 61 crystals, our DFT code and VASP agreed within 0.05 eV on a centre and 1 point on a share nine times in ten, but another choice of orbitals often changes a share by 10 to 60% of itself, and typically moves a centre by 0.1 eV, or by 0.3 for an early metal's d and 0.7 for a metal's p."}, "notes": ["Our DFT code projects the states on free atoms' orbitals, made orthogonal by Löwdin's method, and our own script averages over energy, so counts and shares are approximate.", "A shell's centre is the mean energy of the middle 80% of its filled states, over all its element's atoms, and its marks are the means around their 10% and 90% points. Its count includes its share of the bonds, so a formally empty shell has one too.", "Energies are from the valence-band top, and states are counted down to −12 eV, or −17 for Rb 4p, Bi 6s, Bi 6p and S 3p. A shell may have gaps between its marks, so its centre is a mean and needn't be a level. Weight in a distant band can pull a mark far out, and the centre too.", "The shares of the highest filled and the lowest empty state are means over any states that are degenerate with them. Those within 0.3 eV can differ, since a flatter band nearby can outweigh that state.", "The rest of the states lies in shells that aren't named, such as most elements' outer s, or in no orbital, as between the atoms. Most metals' empty p shells aren't projected on, so their neighbours' counts and shares take in part of that weight.", "These states are calculated without spin–orbit coupling, which would split Bi 6p and Rb 4p, and could mix or swap the make-up of the band edges.", "The remaining notes are on the crystal's structure and ground state.", "The ground state's band edges weren't searched for again with spin–orbit coupling, so its gap with that may be too wide. The ground state's two gaps alone don't show whether spin–orbit coupling has inverted the bands.", "r²SCAN+rVV10 puts Cu's and Ag's filled d levels too high, so such a compound's gap is typically 0.6 to 1.1 eV too narrow, and can close.", "With spin–orbit coupling a gap in r²SCAN+rVV10 is usually too narrow, unless the bands are inverted, so it needn't be nearer the real one than the gap without."], "structure": {"cell": {"a": 14.574, "b": 17.741, "c": 4.037}, "sites": [["Rb", "2a", 0, 0, 0], ["Rb", "4g", 0.4753, 0.2495, 0], ["Bi", "2c", 0, 0.5, 0], ["Bi", "4g", 0.2637, 0.6061, 0], ["Bi", "4g", 0.2837, 0.9062, 0], ["Cu", "4g", 0.2172, 0.2572, 0], ["S", "4g", 0.095, 0.3615, 0], ["S", "4g", 0.1251, 0.1503, 0], ["S", "4g", 0.2031, 0.7711, 0], ["S", "4g", 0.3313, 0.4664, 0], ["S", "4g", 0.3805, 0.0567, 0]], "relaxed_in": "r²SCAN+rVV10", "starting_structure": "a measured one from the Crystallography Open Database"}, "values": {"filled_shells": {"Rb 4p": {"electrons_per_atom": 6.0, "centre_eV": -11.13, "lower_mark_eV": -11.3, "upper_mark_eV": -10.9}, "Bi 6s": {"electrons_per_atom": 2.0, "centre_eV": -10.61, "lower_mark_eV": -14.2, "upper_mark_eV": -3.5}, "Bi 6p": {"electrons_per_atom": 2.2, "centre_eV": null, "lower_mark_eV": null, "upper_mark_eV": -2.5}, "Cu 3d": {"electrons_per_atom": 9.8, "centre_eV": -1.5, "lower_mark_eV": -3.3, "upper_mark_eV": -0.4}, "S 3p": {"electrons_per_atom": 4.8, "centre_eV": -2.97, "lower_mark_eV": -5.4, "upper_mark_eV": -1.0}}, "shares_within_0.3_eV_of_the_valence_band_top_percent": {"Cu 3d": 53, "S 3p": 42, "Bi 6p": 1, "Bi 6s": 1, "the rest": 4}, "shares_within_0.3_eV_of_the_conduction_band_bottom_percent": {"Bi 6p": 61, "S 3p": 17, "Cu 3d": 2, "Bi 6s": 1, "the rest": 18}, "shares_of_the_highest_filled_state_percent": {"Cu 3d": 55, "S 3p": 42, "Bi 6p": 1, "the rest": 3}, "shares_of_the_lowest_empty_state_percent": {"Bi 6p": 62, "S 3p": 13, "Cu 3d": 3, "Bi 6s": 1, "the rest": 20}}, "ground_state": {"method": "r²SCAN+rVV10", "program": "our DFT code", "energy_above_hull_meV_per_atom": 1, "magnetic_order": "none"}, "notes_on_the_results": {"notes": ["Part of Bi 6p lies far down, among the s bands, which pull its lower mark down to −12.9 eV, and can pull its centre too, which comes out at −5.04 eV, so neither is given as a value.", "The highest energy at which Rb 4p holds most of the states is −10.93 eV, with no empty range between that and the next filled states."]}, "run_times": {"this_property": ["Our DFT code, r²SCAN+rVV10 single point with density of states (40 atoms, 63 k-points, 224-point k-mesh for the density of states): 4.0 min on 16 vCPUs (AMD EPYC)."]}}